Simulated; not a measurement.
{"formula": "MgBr2", "space_group": "P-3m1", "property": "relaxed structure and ground state", "method": {"name": "r²SCAN-L", "program": "VASP 6.6.1", "in_general": "The crystal is relaxed with density functional theory in VASP, a plane-wave PAW code, using r²SCAN-L, a meta-GGA functional that takes the density's Laplacian in place of the orbitals' kinetic energy, with spin. DFT starts from a learned potential's guess (PET-MAD or PET-OMat) where that lies near the starting structure, and from the starting structure too where the guess goes far. A few collinear magnetic orders are tried wherever a moment survives, and the relaxation keeps the starting symmetry unless such an order lowers it. All this is at 0 K, for perfectly ordered crystals, without zero-point energy, spin–orbit coupling, a Hubbard U or long-range dispersion forces. VASP gives the energies, forces and stresses, and our own optimiser moves the atoms and the cell, with the stress corrected for the finite cutoff. With moments it converges badly in VASP at these settings. In our tests on 16 small magnets a tenth of its runs failed, and only four crystals had a result after four or more hours on 16 CPUs. Four elements that it doesn't take here converged in it to energies that seem too low by over 0.1 eV per atom, and a compound could do the same.", "caveats": ["In our tests this functional took one or more elements, which it isn't run on, to energies that seem too low by over 0.1 eV per atom. A compound could do the same."]}, "structure": {"cell": {"a": 3.829, "c": 6.461}, "sites": [["Mg", "1a", 0, 0, 0], ["Br", "2d", "1/3", "2/3", 0.2309]], "relaxed_in": "r²SCAN-L", "starting_structure": "a calculated one from the Materials Project", "before_relaxation": {"space_group": "P-3m1", "cell": {"a": 3.857, "c": 6.402}, "sites": [["Mg", "1a", 0, 0, 0], ["Br", "2d", "1/3", "2/3", 0.2335]]}}, "values": {"volume_Å3_per_atom": 27.35, "density_g_per_cm3": 3.73, "formation_energy_eV_per_atom": -1.632, "band_gap_eV": 5.04, "least_direct_gap_eV": 5.04, "magnetic_order": "none"}, "measured": ["Measured at an unlisted temperature: a = 3.810 Å and c = 6.260 Å (Wyckoff, Crystal Structures, volume 1, 1963; COD 9009107). The relaxed volume is 4.2% larger. Only the cell is compared, since that entry's coordinates are uncertain."], "notes_on_the_results": {"notes": ["Relaxed MgBr₂: space group P-3m1, 3 atoms in the primitive cell, 27.35 Å³ per atom, 3.73 g/cm³", "Neighbours: Mg has 6 Br at 2.67 Å [MgBr₆ octahedron]. Br has 3 Mg at 2.67 Å. The shortest Mg–Mg distance is 3.83 Å.", "The strongest bonds, judged by their lengths, form layers, and the shortest contact between those is Br–Br at 4.12 Å.", "Formation energy: −1.632 eV per atom, from hcp Mg (space group P6_3/mmc) and solid Br₂ (space group Cmce).", "Magnetism: no moments survive from a start with parallel spins.", "Band gap (r²SCAN-L): 5.04 eV, direct, at Γ."]}, "run_times": {"this_calculation": ["VASP, r²SCAN-L single point (3 atoms, 75 k-points, spin-polarised, light settings): 68 s on 4 vCPUs (AMD EPYC).", "The learned potential PET-OMat, finite-difference Hessian to precondition DFT's relaxation, 2 runs (3 atoms): 11 to 14 s each on 4 vCPUs (AMD EPYC).", "VASP, r²SCAN-L relaxation, 2 runs (3 atoms): 2.3 min (75 k-points, 4 steps) and 2.5 min (288 k-points, 3 steps) on 4 vCPUs (AMD EPYC).", "VASP, r²SCAN-L single point with band energies (3 atoms, 144 k-points, bands at 129 k-points): 81 s on 4 vCPUs (Intel Xeon).", "Together these used 31 vCPU-minutes."]}}